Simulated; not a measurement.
{"material": "TiIr₃ on AlGaAs₂(001)", "family": "metallic compounds on III–V and II–VI semiconductors", "design": {"semiconductor": "AlGaAs2", "face": "(001)", "contact": "TiIr3"}, "name": "TiIr₃ on AlGaAs₂(001)", "semiconductor": "AlGaAs2", "semiconductor_face": "(001)", "contact": "TiIr3", "contact_structure": "relaxed from COD 1523588", "contact_space_group": "Pm-3m", "spin": "none, so any magnetic order is left out", "terminating_element": null, "segregated_element": null, "method": "Periodic cells of alternating semiconductor and contact, each with two interfaces and its own orientation of the contact, which takes the strain. The learned potential PET-MAD chose each cell's endings and arrangement. Our DFT code then relaxed all but the semiconductor's middle in r²SCAN (PAW, 480 eV). A barrier joins r²SCAN's Fermi level to the bulk's HSE06 band edges through the electrostatic potential in that middle, with spin–orbit coupling in the valence edge. It and the interface energy are means of the cell's two interfaces. The interface energy is against the bulk semiconductor and the strained contact, whose strain energy is the learned potential's, at the chemical potentials given, and against the pure element for any added atoms. A relaxation has settled once its forces are under 0.12 eV/Å and the next step promises under 0.03 eV, or once they are under 0.35 eV/Å and two steps have gained under 0.03 eV.", "check_against_measurements": {"summary": "This method failed its comparison with measurements on such contacts. Against 47 published barriers of cleanly laid contacts on III–V crystals, nearly all pure metals and two on an antimony-covered face, it was 0.30 eV off (root mean square), and 0.19 eV too low on average. The difference between two contacts on one crystal was 0.22 eV off, which is worse than the 0.17 eV of predicting none, though the difference between two semiconductors under one metal did beat that. These compounds, the ordered alloys and interface energies are unchecked. So these values are this method's, and aren't known to be a real contact's.", "properties": {}}, "notes": ["arsenic's chemical potential is against its layers as r²SCAN relaxed them, which lie much further apart than in grey arsenic", "every interface is clean and at 0 K; the search lets the outer 3 to 4 Å of each crystal mix, which for a reactive metal can take up most or all of the contact, as that may be only 11 Å thick", "the search is short and can miss the lowest arrangement, and the barriers have no image lowering or band bending", "the k-mesh is shifted to leave out the zone's centre, so states at a band's very edge aren't sampled; a negative barrier means that the Fermi level lies in the band, and its size is rough", "VASP supplied the band edges' small steps from the k-mesh to the true extrema, and the spin–orbit shift", "AlGaAs₂ is an ordered crystal, which stands for the alloy with equal parts", "a parent compound's calculated gap is 0.2 to 0.4 eV too narrow, so this crystal's is probably narrower than the real alloy's"], "caution": "Some of these results are doubtful; see the notes after them.", "electron_barrier_eV": 0.76, "hole_barrier_eV": 0.98, "hse06_band_gap_eV": 1.74, "interface_energy_J_per_m2": 0.77, "values_are": "means over the cells", "cells_without_a_result": 0, "barrier_standard_error_eV": 0.17, "barrier_standard_error_is": "from these cells' scatter", "chemical_potentials_against_the_elements_eV": {"Al": -0.71, "Ga": -0.71, "As": -0.36, "Ti": -1.57, "Ir": -0.52}, "cells": [{"contact_face": "(100)", "contact_strains_percent": [4.3, 4.3], "area_angstrom2": 64.5, "formula": "Al17As36Ga16Ir39Ti16", "electron_barrier_eV": 0.59, "hole_barrier_eV": 1.15, "interface_energy_J_per_m2": 0.36, "k_mesh": [4, 4, 1], "largest_force_eV_per_angstrom": 0.114, "relaxation_settled": true, "thickest_mixed_layer_angstrom": 0.3, "contact_atoms": 55, "contact_atoms_over_3.6_angstrom_from_the_semiconductors": 29, "structure_from_the_learned_potential": {"lattice_angstrom": [[8.029, 0.0, 0.0], [0.0, 8.029, 0.0], [-2.015, -2.027, 37.355]], "species": ["Ir", "Ir", "Ir", "Ir", "Ir", "Ir", "Ir", "Ir", "Ti", "Ti", "Ti", "Ti", "Ir", "Ir", "Ir", "Ir", "As", "As", "As", "As", "Al", "Al", "Al", "Al", "As", "As", "As", "As", "Ga", "Ga", "Ga", "Ga", "As", "As", "As", "As", "Al", "Al", "Al", "Al", "As", "As", "As", "As", "Ga", "Ga", "Ga", "Ga", "As", "As", "As", "As", "Al", "Al", "Al", "Al", "As", "As", "As", "As", "Ga", "Ga", "Ga", "Ga", "As", "As", "As", "As", "Al", "Al", "Al", "Al", "As", "As", "As", "As", "Ga", "Ga", "Ga", "Ga", "As", "As", "As", "As", "Ir", "Ir", "Ir", "Ti", "Ti", "Ti", "Ti", "Al", "Ir", "Ir", "Ir", "Ir", "Ir", "Ir", "Ir", "Ir", "Ti", "Ti", "Ti", "Ti", "Ir", "Ir", "Ir", "Ir", "Ir", "Ir", "Ir", "Ir", "Ir", "Ir", "Ir", "Ir", "Ti", "Ti", "Ti", "Ti", "Ir", "Ir", "Ir", "Ir"], "cartesian_positions_angstrom": [[0.005, 2.02, -14.902], [4.02, 2.02, -14.902], [4.02, 6.034, -14.903], [8.035, 6.034, -14.902], [2.012, 4.025, -14.894], [2.014, 0.01, -14.895], [6.027, 0.01, -14.895], [6.028, 4.025, -14.894], [6.028, 2.016, -13.226], [2.014, 6.031, -13.226], [6.028, 6.031, -13.226], [2.014, 2.016, -13.226], [8.034, 0.01, -13.043], [4.019, 0.01, -13.042], [8.034, 4.024, -13.041], [4.019, 4.025, -13.042], [6.027, 4.022, -11.428], [2.013, 4.022, -11.428], [2.012, 8.037, -11.429], [6.028, 8.037, -11.429], [2.011, 2.014, -9.919], [2.011, 6.029, -9.919], [6.026, 2.014, -9.92], [6.026, 6.029, -9.919], [4.019, 2.012, -8.528], [4.019, 6.027, -8.526], [0.004, 2.012, -8.528], [0.004, 6.027, -8.526], [4.016, 8.035, -7.09], [4.017, 4.019, -7.09], [0.002, 4.019, -7.09], [0.002, 8.035, -7.091], [6.025, 0.0, -5.677], [6.024, 4.016, -5.677], [2.01, 0.0, -5.677], [2.01, 4.016, -5.677], [6.022, 6.022, -4.256], [6.022, 2.007, -4.256], [2.007, 6.022, -4.256], [2.007, 2.007, -4.256], [0.0, 6.022, -2.844], [0.0, 2.007, -2.844], [4.015, 6.022, -2.844], [4.015, 2.007, -2.844], [0.0, 0.0, -1.422], [0.0, 4.015, -1.422], [4.015, 0.0, -1.422], [4.015, 4.015, -1.422], [6.022, 0.0, 0.0], [6.022, 4.015, 0.0], [2.007, 0.0, 0.0], [2.007, 4.015, 0.0], [6.022, 6.022, 1.411], [6.022, 2.007, 1.411], [2.007, 6.022, 1.411], [2.007, 2.007, 1.411], [0.0, 6.022, 2.822], [0.0, 2.007, 2.822], [4.015, 6.022, 2.822], [4.015, 2.007, 2.822], [0.0, 0.0, 4.245], [0.0, 4.015, 4.245], [4.015, 0.0, 4.245], [4.015, 4.015, 4.245], [6.022, -0.004, 5.682], [6.022, 4.01, 5.682], [2.008, -0.006, 5.683], [2.008, 4.012, 5.684], [2.005, 2.003, 7.074], [6.019, 2.003, 7.077], [6.02, 6.017, 7.078], [2.005, 6.018, 7.085], [4.011, 1.998, 8.503], [8.026, 1.998, 8.503], [8.022, 6.013, 8.518], [4.017, 6.013, 8.518], [4.012, 4.0, 9.904], [4.016, 8.026, 9.906], [8.025, 8.025, 9.905], [8.025, 3.999, 9.905], [2.005, 8.013, 11.428], [2.005, 4.009, 11.43], [6.018, 3.923, 11.435], [6.02, 0.063, 11.438], [2.005, 6.012, 13.018], [2.004, 1.998, 13.056], [6.02, 1.994, 13.06], [0.034, 3.901, 13.232], [3.981, 3.9, 13.233], [0.036, 0.085, 13.234], [3.98, 0.084, 13.234], [6.024, 6.008, 13.294], [4.006, 6.009, 14.827], [0.007, 6.009, 14.828], [2.005, 4.012, 14.905], [2.006, 8.011, 14.906], [6.021, 0.017, 14.938], [6.021, 3.973, 14.938], [8.03, 1.994, 14.952], [4.012, 1.993, 14.952], [4.009, 4.024, 16.855], [4.01, 7.998, 16.855], [8.03, 4.023, 16.856], [8.029, 7.999, 16.855], [6.018, 6.007, 16.767], [6.018, 1.993, 16.817], [2.005, 6.009, 16.796], [2.004, 1.994, 16.816], [6.021, 4.006, 18.677], [6.021, 8.018, 18.678], [2.006, 4.004, 18.684], [2.006, 8.021, 18.683], [4.014, 6.011, 18.673], [4.013, 1.997, 18.684], [8.028, 6.011, 18.673], [8.028, 1.997, 18.684], [4.013, 4.002, 20.506], [4.012, 8.02, 20.506], [8.023, 4.002, 20.506], [8.024, 8.02, 20.506], [6.019, 6.009, 20.555], [6.019, 1.994, 20.557], [2.005, 6.009, 20.557], [2.004, 1.994, 20.559]]}, "structure_relaxed_in_r2scan": {"lattice_angstrom": [[8.029, 0.0, 0.0], [0.0, 8.029, 0.0], [-2.011, -2.027, 37.262]], "species": ["Ir", "Ir", "Ir", "Ir", "Ir", "Ir", "Ir", "Ir", "Ti", "Ti", "Ti", "Ti", "Ir", "Ir", "Ir", "Ir", "As", "As", "As", "As", "Al", "Al", "Al", "Al", "As", "As", "As", "As", "Ga", "Ga", "Ga", "Ga", "As", "As", "As", "As", "Al", "Al", "Al", "Al", "As", "As", "As", "As", "Ga", "Ga", "Ga", "Ga", "As", "As", "As", "As", "Al", "Al", "Al", "Al", "As", "As", "As", "As", "Ga", "Ga", "Ga", "Ga", "As", "As", "As", "As", "Al", "Al", "Al", "Al", "As", "As", "As", "As", "Ga", "Ga", "Ga", "Ga", "As", "As", "As", "As", "Ir", "Ir", "Ir", "Ti", "Ti", "Ti", "Ti", "Al", "Ir", "Ir", "Ir", "Ir", "Ir", "Ir", "Ir", "Ir", "Ti", "Ti", "Ti", "Ti", "Ir", "Ir", "Ir", "Ir", "Ir", "Ir", "Ir", "Ir", "Ir", "Ir", "Ir", "Ir", "Ti", "Ti", "Ti", "Ti", "Ir", "Ir", "Ir", "Ir"], "cartesian_positions_angstrom": [[0.003, 2.017, -14.841], [4.017, 2.012, -14.834], [4.017, 6.034, -14.834], [8.032, 6.028, -14.841], [2.006, 4.023, -14.861], [2.012, 0.009, -14.866], [6.022, 0.009, -14.866], [6.028, 4.023, -14.861], [6.025, 2.016, -13.198], [2.009, 6.03, -13.198], [6.025, 6.03, -13.198], [2.009, 2.016, -13.198], [8.032, 0.008, -13.007], [4.018, 0.008, -13.008], [8.032, 4.023, -13.003], [4.017, 4.023, -13.007], [6.022, 4.022, -11.412], [2.012, 4.022, -11.412], [2.01, 8.037, -11.414], [6.024, 8.037, -11.414], [2.009, 2.014, -9.948], [2.009, 6.028, -9.948], [6.024, 2.014, -9.948], [6.024, 6.028, -9.948], [4.016, 2.011, -8.537], [4.016, 6.026, -8.537], [0.001, 2.012, -8.537], [0.001, 6.026, -8.537], [4.016, 8.033, -7.11], [4.016, 4.018, -7.11], [0.001, 4.018, -7.11], [0.001, 8.033, -7.11], [6.023, 0.001, -5.678], [6.023, 4.015, -5.678], [2.008, 0.001, -5.678], [2.008, 4.015, -5.678], [6.022, 6.022, -4.256], [6.022, 2.007, -4.256], [2.007, 6.022, -4.256], [2.007, 2.007, -4.256], [0.0, 6.022, -2.844], [0.0, 2.007, -2.844], [4.015, 6.022, -2.844], [4.015, 2.007, -2.844], [0.0, 0.0, -1.422], [0.0, 4.015, -1.422], [4.015, 0.0, -1.422], [4.015, 4.015, -1.422], [6.022, 0.0, 0.0], [6.022, 4.015, 0.0], [2.007, 0.0, 0.0], [2.007, 4.015, 0.0], [6.022, 6.022, 1.411], [6.022, 2.007, 1.411], [2.007, 6.022, 1.411], [2.007, 2.007, 1.411], [0.0, 6.022, 2.822], [0.0, 2.007, 2.822], [4.015, 6.022, 2.822], [4.015, 2.007, 2.822], [0.0, 0.0, 4.245], [0.0, 4.015, 4.245], [4.015, 0.0, 4.245], [4.015, 4.015, 4.245], [6.022, -0.004, 5.675], [6.022, 4.011, 5.675], [2.007, -0.008, 5.673], [2.007, 4.015, 5.673], [2.006, 2.003, 7.092], [6.021, 2.003, 7.103], [6.021, 6.018, 7.102], [2.006, 6.018, 7.107], [4.009, 2.001, 8.52], [8.033, 2.001, 8.52], [8.027, 6.016, 8.531], [4.016, 6.016, 8.531], [4.014, 4.003, 9.942], [4.014, 8.027, 9.943], [8.028, 8.027, 9.943], [8.028, 4.003, 9.943], [2.007, 8.006, 11.434], [2.007, 4.015, 11.434], [6.021, 3.92, 11.428], [6.021, 0.074, 11.428], [2.007, 6.01, 13.014], [2.007, 1.995, 13.017], [6.021, 1.997, 13.054], [0.016, 3.934, 13.252], [3.997, 3.934, 13.253], [0.016, 0.06, 13.252], [3.997, 0.06, 13.253], [6.021, 6.011, 13.278], [4.017, 6.011, 14.839], [-0.004, 6.012, 14.839], [2.007, 4.008, 14.89], [2.007, 8.014, 14.89], [6.021, 0.019, 14.946], [6.021, 3.975, 14.946], [8.046, 1.997, 14.902], [3.996, 1.997, 14.903], [4.008, 4.011, 16.839], [4.007, 8.012, 16.839], [8.035, 4.011, 16.839], [8.035, 8.012, 16.839], [6.022, 6.011, 16.755], [6.022, 1.996, 16.817], [2.006, 6.01, 16.8], [2.006, 1.996, 16.806], [6.021, 4.01, 18.643], [6.021, 8.012, 18.643], [2.006, 4.001, 18.656], [2.006, 8.02, 18.656], [4.017, 6.011, 18.656], [4.011, 1.996, 18.672], [8.025, 6.011, 18.656], [8.031, 1.996, 18.672], [4.019, 4.004, 20.483], [4.019, 8.019, 20.484], [8.024, 4.004, 20.483], [8.024, 8.019, 20.484], [6.021, 6.011, 20.509], [6.021, 1.996, 20.502], [2.006, 6.011, 20.5], [2.006, 1.996, 20.512]]}}, {"contact_face": "(111)", "contact_strains_percent": [4.3, 0.3], "area_angstrom2": 80.6, "formula": "Al23As43Ga20Ir52Ti18", "electron_barrier_eV": 0.93, "hole_barrier_eV": 0.81, "interface_energy_J_per_m2": 1.17, "rough_electron_barriers_at_the_semiconductors_upper_and_lower_faces_from_the_field_in_its_middle_eV": [0.67, 1.18], "k_mesh": [6, 2, 1], "largest_force_eV_per_angstrom": 0.06, "relaxation_settled": true, "thickest_mixed_layer_angstrom": 0.4, "contact_atoms": 70, "contact_atoms_over_3.6_angstrom_from_the_semiconductors": 42, "structure_from_the_learned_potential": {"lattice_angstrom": [[4.015, 4.015, 0.0], [-12.044, 8.029, 0.0], [1.331, -4.023, 36.767]], "species": ["Ti", "Ir", "Ti", "Ir", "Ir", "Ti", "Ir", "Ir", "Ir", "Ir", "Ir", "Ir", "Ti", "Ti", "Ti", "Ir", "Ir", "Ir", "Ir", "Ir", "Ir", "Ir", "Ir", "Ir", "As", "As", "As", "Al", "Al", "Al", "Al", "Al", "As", "As", "As", "As", "As", "Ga", "Ga", "Ga", "Ga", "Ga", "As", "As", "As", "As", "As", "Al", "Al", "Al", "Al", "Al", "As", "As", "As", "As", "As", "Ga", "Ga", "Ga", "Ga", "Ga", "As", "As", "As", "As", "As", "Al", "Al", "Al", "Al", "Al", "As", "As", "As", "As", "As", "Ga", "Ga", "Ga", "Ga", "Ga", "As", "As", "As", "As", "As", "Al", "Al", "Al", "Al", "Al", "As", "As", "As", "As", "As", "Ga", "Ga", "Ga", "Ga", "Ga", "As", "As", "As", "As", "As", "Al", "Ir", "Ir", "Ir", "Ir", "Ir", "Ir", "Ti", "Ir", "Al", "Ti", "Ti", "Al", "Ir", "Ir", "Ir", "Ir", "Ir", "Ir", "Ir", "Ir", "Ti", "Ir", "Ti", "Ti", "Ti", "Ti", "Ti", "Ir", "Ir", "Ir", "Ir", "Ir", "Ir", "Ir", "Ir", "Ir", "Ti", "Ti", "Ti", "Ir", "Ir", "Ir", "Ir", "Ir", "Ir", "Ir", "Ir", "Ir"], "cartesian_positions_angstrom": [[0.793, 3.759, -14.558], [-1.181, 1.772, -14.553], [-5.932, 10.446, -14.409], [-5.221, 7.782, -14.511], [-7.947, 8.449, -14.511], [-4.563, 5.102, -14.428], [-1.879, 4.41, -14.531], [-8.561, 11.14, -14.53], [0.153, 6.471, -14.532], [-7.252, 5.732, -14.503], [-10.574, 9.117, -14.519], [-2.569, 7.104, -14.486], [-1.375, 5.95, -12.535], [-6.856, 7.323, -12.521], [-0.043, 0.62, -12.461], [1.326, 5.352, -12.381], [1.98, 2.644, -12.363], [-7.456, 10.001, -12.3], [-0.729, 3.306, -12.311], [-4.075, 6.655, -12.257], [-4.741, 9.354, -12.25], [-6.095, 4.595, -12.245], [-9.483, 8.022, -12.144], [-3.394, 3.939, -12.151], [0.883, 3.851, -10.566], [-5.382, 7.802, -10.449], [-2.886, 5.608, -10.36], [-2.001, 2.436, -10.249], [-5.945, 10.49, -10.228], [-6.864, 5.741, -10.234], [-4.978, 3.552, -10.237], [-9.878, 9.509, -10.145], [-7.954, 10.027, -8.699], [-0.013, 1.852, -8.686], [0.157, 6.199, -8.488], [-4.403, 5.874, -8.453], [-8.267, 6.091, -8.351], [0.038, 3.935, -7.239], [-8.068, 11.984, -7.156], [-7.988, 8.139, -7.089], [-4.061, 8.015, -7.1], [-3.94, 4.0, -6.927], [-10.05, 8.045, -5.697], [-2.032, 8.018, -5.665], [-6.023, 8.021, -5.635], [1.993, 4.005, -5.704], [-1.896, 4.029, -5.651], [-6.022, 10.037, -4.256], [-2.007, 6.022, -4.256], [-6.022, 6.022, -4.256], [-10.037, 10.037, -4.256], [-2.007, 2.007, -4.256], [-8.029, 6.022, -2.844], [0.0, 6.022, -2.844], [-4.015, 6.022, -2.844], [-8.029, 10.037, -2.844], [0.0, 2.007, -2.844], [-8.029, 8.029, -1.422], [-4.015, 4.015, -1.422], [-4.015, 8.029, -1.422], [0.0, 0.0, -1.422], [0.0, 4.015, -1.422], [-10.037, 8.029, 0.0], [-2.007, 8.029, 0.0], [-6.022, 8.029, 0.0], [2.007, 4.015, 0.0], [-2.007, 4.015, 0.0], [-6.022, 10.037, 1.411], [-2.007, 6.022, 1.411], [-6.022, 6.022, 1.411], [-10.037, 10.037, 1.411], [-2.007, 2.007, 1.411], [-8.029, 6.022, 2.822], [0.0, 6.022, 2.822], [-4.015, 6.022, 2.822], [-8.029, 10.037, 2.822], [0.0, 2.007, 2.822], [-8.029, 8.029, 4.245], [-4.015, 4.015, 4.245], [-4.015, 8.029, 4.245], [0.0, 0.0, 4.245], [0.0, 4.015, 4.245], [-10.04, 8.028, 5.637], [-2.007, 8.015, 5.74], [-5.991, 8.021, 5.684], [2.007, 4.009, 5.647], [-2.036, 4.016, 5.712], [-10.031, 10.029, 7.019], [-6.068, 10.057, 7.036], [-2.017, 1.969, 7.071], [-5.932, 6.037, 7.125], [-2.058, 5.999, 7.173], [-8.021, 6.255, 8.352], [0.034, 1.938, 8.427], [-0.014, 5.836, 8.494], [-8.067, 10.067, 8.473], [-4.03, 6.011, 8.796], [-3.97, 8.448, 9.838], [3.971, 4.021, 9.899], [0.056, 3.817, 9.944], [-8.074, 8.135, 9.959], [-3.911, 3.669, 10.029], [-6.03, 8.565, 11.268], [-2.029, 8.03, 11.321], [2.025, 3.939, 11.398], [-1.862, 3.395, 11.443], [-10.094, 7.913, 11.481], [-4.532, 6.342, 11.583], [-6.401, 10.179, 13.177], [-1.945, 1.563, 13.287], [-2.928, 6.91, 13.332], [-5.066, 4.885, 13.469], [-8.441, 8.219, 13.411], [-5.773, 7.545, 13.447], [-9.007, 10.899, 13.513], [-11.075, 8.95, 13.438], [0.183, 3.323, 13.54], [-7.735, 5.588, 13.587], [-2.533, 4.372, 13.64], [-0.409, 6.346, 13.592], [-0.649, 0.474, 15.55], [-1.3, 3.14, 15.61], [-5.277, 9.137, 15.595], [-7.92, 9.815, 15.571], [-7.29, 7.115, 15.611], [-6.627, 4.432, 15.637], [1.429, 2.482, 15.624], [-1.906, 5.811, 15.675], [-9.959, 7.823, 15.533], [-3.967, 3.811, 15.717], [-4.576, 6.484, 15.631], [0.798, 5.138, 15.766], [-0.139, 2.007, 17.884], [-6.829, 8.694, 17.873], [-1.496, 7.353, 17.945], [-2.813, 2.668, 17.863], [-9.478, 9.366, 17.798], [-4.161, 8.023, 17.826], [1.873, 4.012, 17.844], [-8.843, 6.69, 17.805], [-3.469, 5.351, 17.874], [-0.798, 4.667, 17.848], [-7.477, 11.386, 17.777], [-6.145, 6.019, 17.823], [-9.011, 10.902, 19.966], [-7.692, 5.564, 19.965], [-2.341, 4.228, 20.02], [0.338, 3.556, 20.059], [-6.344, 10.244, 20.019], [-5.028, 4.896, 20.073], [-11.039, 8.911, 20.032], [-5.685, 7.563, 20.035], [-0.329, 6.221, 20.082], [-1.675, 1.536, 20.073], [-8.366, 8.226, 20.03], [-3.032, 6.901, 20.083]]}, "structure_relaxed_in_r2scan": {"lattice_angstrom": [[4.015, 4.015, 0.0], [-12.044, 8.029, 0.0], [1.372, -4.061, 36.748]], "species": ["Ti", "Ir", "Ti", "Ir", "Ir", "Ti", "Ir", "Ir", "Ir", "Ir", "Ir", "Ir", "Ti", "Ti", "Ti", "Ir", "Ir", "Ir", "Ir", "Ir", "Ir", "Ir", "Ir", "Ir", "As", "As", "As", "Al", "Al", "Al", "Al", "Al", "As", "As", "As", "As", "As", "Ga", "Ga", "Ga", "Ga", "Ga", "As", "As", "As", "As", "As", "Al", "Al", "Al", "Al", "Al", "As", "As", "As", "As", "As", "Ga", "Ga", "Ga", "Ga", "Ga", "As", "As", "As", "As", "As", "Al", "Al", "Al", "Al", "Al", "As", "As", "As", "As", "As", "Ga", "Ga", "Ga", "Ga", "Ga", "As", "As", "As", "As", "As", "Al", "Al", "Al", "Al", "Al", "As", "As", "As", "As", "As", "Ga", "Ga", "Ga", "Ga", "Ga", "As", "As", "As", "As", "As", "Al", "Ir", "Ir", "Ir", "Ir", "Ir", "Ir", "Ti", "Ir", "Al", "Ti", "Ti", "Al", "Ir", "Ir", "Ir", "Ir", "Ir", "Ir", "Ir", "Ir", "Ti", "Ir", "Ti", "Ti", "Ti", "Ti", "Ti", "Ir", "Ir", "Ir", "Ir", "Ir", "Ir", "Ir", "Ir", "Ir", "Ti", "Ti", "Ti", "Ir", "Ir", "Ir", "Ir", "Ir", "Ir", "Ir", "Ir", "Ir"], "cartesian_positions_angstrom": [[0.761, 3.764, -14.539], [-1.199, 1.772, -14.557], [-5.95, 10.419, -14.417], [-5.28, 7.767, -14.504], [-7.964, 8.451, -14.506], [-4.598, 5.103, -14.39], [-1.914, 4.419, -14.536], [-8.568, 11.16, -14.512], [0.096, 6.47, -14.529], [-7.264, 5.756, -14.502], [-10.622, 9.098, -14.523], [-2.587, 7.104, -14.511], [-1.421, 5.93, -12.548], [-6.91, 7.271, -12.481], [-0.087, 0.619, -12.45], [1.299, 5.352, -12.392], [1.956, 2.626, -12.397], [-7.5, 9.981, -12.3], [-0.773, 3.287, -12.311], [-4.11, 6.663, -12.272], [-4.789, 9.358, -12.33], [-6.151, 4.628, -12.221], [-9.538, 8.002, -12.13], [-3.443, 3.934, -12.168], [0.852, 3.843, -10.606], [-5.367, 7.898, -10.479], [-2.912, 5.602, -10.406], [-1.945, 2.38, -10.234], [-5.941, 10.496, -10.206], [-6.512, 5.733, -10.046], [-4.976, 3.394, -10.272], [-9.849, 9.546, -10.156], [-7.961, 10.042, -8.655], [0.027, 1.846, -8.649], [0.223, 6.176, -8.474], [-4.375, 5.889, -8.42], [-8.221, 6.114, -8.404], [0.034, 3.931, -7.23], [-8.068, 11.995, -7.123], [-7.979, 8.125, -7.085], [-4.056, 8.066, -7.108], [-3.94, 3.982, -6.92], [-10.042, 8.042, -5.69], [-2.036, 8.02, -5.666], [-6.014, 8.024, -5.636], [1.984, 4.004, -5.691], [-1.896, 4.031, -5.642], [-6.022, 10.037, -4.256], [-2.007, 6.022, -4.256], [-6.022, 6.022, -4.256], [-10.037, 10.037, -4.256], [-2.007, 2.007, -4.256], [-8.029, 6.022, -2.844], [0.0, 6.022, -2.844], [-4.015, 6.022, -2.844], [-8.029, 10.037, -2.844], [0.0, 2.007, -2.844], [-8.029, 8.029, -1.422], [-4.015, 4.015, -1.422], [-4.015, 8.029, -1.422], [0.0, 0.0, -1.422], [0.0, 4.015, -1.422], [-10.037, 8.029, 0.0], [-2.007, 8.029, 0.0], [-6.022, 8.029, 0.0], [2.007, 4.015, 0.0], [-2.007, 4.015, 0.0], [-6.022, 10.037, 1.411], [-2.007, 6.022, 1.411], [-6.022, 6.022, 1.411], [-10.037, 10.037, 1.411], [-2.007, 2.007, 1.411], [-8.029, 6.022, 2.822], [0.0, 6.022, 2.822], [-4.015, 6.022, 2.822], [-8.029, 10.037, 2.822], [0.0, 2.007, 2.822], [-8.029, 8.029, 4.245], [-4.015, 4.015, 4.245], [-4.015, 8.029, 4.245], [0.0, 0.0, 4.245], [0.0, 4.015, 4.245], [-10.04, 8.026, 5.635], [-2.01, 8.025, 5.726], [-5.993, 8.029, 5.676], [2.014, 4.018, 5.633], [-2.035, 4.024, 5.689], [-10.019, 10.037, 7.011], [-6.053, 10.056, 7.055], [-2.011, 1.984, 7.061], [-5.944, 6.048, 7.128], [-2.051, 6.004, 7.158], [-8.02, 6.259, 8.39], [0.043, 1.994, 8.395], [-0.007, 5.838, 8.467], [-8.059, 10.07, 8.47], [-4.026, 6.009, 8.76], [-3.944, 8.4, 9.838], [3.984, 4.064, 9.844], [0.075, 3.844, 9.971], [-8.087, 8.16, 10.011], [-3.905, 3.682, 9.998], [-6.007, 8.602, 11.276], [-1.995, 8.009, 11.313], [2.086, 3.961, 11.365], [-1.887, 3.43, 11.405], [-10.15, 7.992, 11.468], [-4.57, 6.418, 11.66], [-6.412, 10.211, 13.147], [-1.911, 1.574, 13.261], [-2.902, 6.932, 13.352], [-5.069, 4.89, 13.47], [-8.463, 8.225, 13.441], [-5.821, 7.58, 13.481], [-9.035, 10.893, 13.493], [-11.082, 8.916, 13.492], [0.17, 3.28, 13.56], [-7.764, 5.603, 13.562], [-2.52, 4.385, 13.624], [-0.396, 6.361, 13.585], [-0.659, 0.46, 15.547], [-1.329, 3.127, 15.618], [-5.266, 9.15, 15.593], [-7.93, 9.8, 15.585], [-7.335, 7.095, 15.611], [-6.638, 4.432, 15.624], [1.433, 2.468, 15.632], [-1.918, 5.804, 15.68], [-9.975, 7.804, 15.566], [-3.955, 3.826, 15.709], [-4.577, 6.487, 15.608], [0.784, 5.139, 15.752], [-0.149, 1.993, 17.865], [-6.834, 8.676, 17.861], [-1.499, 7.34, 17.914], [-2.83, 2.64, 17.861], [-9.486, 9.345, 17.799], [-4.172, 8.008, 17.819], [1.869, 3.992, 17.834], [-8.838, 6.671, 17.818], [-3.478, 5.341, 17.877], [-0.792, 4.656, 17.842], [-7.49, 11.361, 17.793], [-6.142, 6.01, 17.807], [-9.011, 10.881, 19.976], [-7.688, 5.54, 19.977], [-2.341, 4.204, 20.029], [0.338, 3.527, 20.043], [-6.34, 10.225, 20.015], [-5.033, 4.864, 20.056], [-11.031, 8.878, 20.014], [-5.684, 7.528, 20.018], [-0.329, 6.199, 20.051], [-1.677, 1.51, 20.047], [-8.365, 8.202, 20.024], [-3.029, 6.878, 20.06]]}}], "notes_on_the_results": {"notes": ["in cell 1 the two interfaces together are rich in the semiconductor's anions, as the search could choose among a face's endings and add atoms; a real contact with fewer to draw on could have another barrier", "the chemical potentials given are in the middle of the range that the two crystals allow; the search could add or remove atoms at those, as if from a reservoir, and the interface energy includes what that gained; had the two crystals been their only source, with pure elements left over, the same cells would give about 1.4 J/m², or less if those elements reacted in turn"]}, "run_times": ["structure search with the learned potential PET-MAD, 7 runs (121 to 198 atoms): 651 to 1,312 s each on 16 vCPUs (AMD EPYC).", "r²SCAN relaxation in our DFT code, 2 runs (124 to 156 atoms): 120 to 385 s each on 16 vCPUs (AMD EPYC).", "r²SCAN single point in our DFT code (124 atoms): 1,327 s on 16 vCPUs (Intel Xeon).", "r²SCAN single point in our DFT code (156 atoms): 459 s on 16 vCPUs (Intel Xeon)."]}